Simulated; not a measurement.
{"formula": "Y4AuTe3", "space_group": "Cmmm", "property": "optical response and colour of a metal", "method": {"name": "r²SCAN+rVV10", "program": "dft", "known_error": "In our tests on 21 metals, its reflectance near 633 nm missed the measured one by 4 percentage points in the median, but by 19 to 28 in copper, TiN and AuAl₂, and in an earlier test by 38 in VN."}, "notes": ["The spectrum is that of independent particles, without local fields or spin–orbit coupling. The free electrons' damping isn't calculated, but taken as 0.1 eV. The transitions between bands are smeared by 0.1 eV, and their lifetimes, which would smooth peaks and dips, are left out.", "A reflectance is a flat surface's at normal incidence, and the colour is that of its mirror reflection in daylight. They and ε are means over polarisations. The film is free-standing and has that mean ε, and the sunlight is AM1.5G. The sphere is far smaller than the wavelength, and a value for a range is a mean over photon energy. The dip is the lowest clear local minimum from 390 to 750 nm, and its place is only rough.", "The lowest plasmon is taken as the first energy at which ε₁ rises through zero with an ε₂ under 2, or under 5 if that zero is sharp. The strongest peak of energy loss can lie far higher. Over 8 eV ε₁ often grazes zero, so the plasmon can be many eV wide, and another zero could have counted. Its energy hasn't been tested against measurement."], "values": {"unscreened_plasma_energy_of_free_electrons_eV": 2.74, "least_unscreened_plasma_energy_over_polarisations_eV": 2.36, "polarisation_of_plasmon_and_onset": "along c", "lowest_plasmon_eV": 14.89, "interband_onset_eV": null, "reflectance_percent": {"450 nm": 27, "550 nm": 30, "633 nm": 32, "650 nm": 32}, "permittivity_at_633_nm": {"ε1": 3.1, "ε2": 7.6}, "dip_in_reflectance": {"wavelength_nm": 410, "reflectance_percent": 26}, "interband_ε2": {"0.5 eV": 31, "0.75 eV": 25, "1 eV": 17, "1.25 eV": 11, "1.5 eV": 8.9, "2 eV": 7.5, "3 eV": 5.6, "5 eV": 9.1}, "colour_CIELAB": {"L*": 61, "a*": 3, "b*": 3, "C*": 4}, "sunlight_absorbed_by_an_opaque_piece_percent": 59, "daylight_through_a_10_nm_film_percent": 52, "width_of_hyperbolic_range_eV": 0.0, "absorption_of_a_small_sphere_in_water_um2_per_um3": {"400 to 700 nm": 18, "700 to 1350 nm": 12}, "mean_interband_ε2_from_800_to_2500_nm": 18}, "structure": {"cell": {"a": 8.877, "b": 12.253, "c": 4.186}, "sites": [["Y", "4g", 0.2737, 0, 0], ["Y", "4j", 0, 0.2627, 0.5], ["Au", "2c", 0.5, 0, 0.5], ["Te", "2d", 0, 0, 0.5], ["Te", "4e", 0.25, 0.25, 0]], "relaxed_in": "r²SCAN+rVV10", "starting_structure": "a calculated one from the Alexandria database"}, "ground_state": {"method": "r²SCAN+rVV10", "program": "dft", "energy_above_hull_meV_per_atom": 31, "magnetic_order": "none"}, "notes_on_the_results": {"notes": ["The free electrons' plasma energy is 2.74 eV (2.9 along a, 2.4 along b and 2.9 along c). The plasmon is given for light polarised along c, where the crystal conducts best. That polarisation's ε₁ first rises through zero at 1.82 eV, but with an ε₂ of 6.0 that is too damped to count as a plasmon. The lowest zero that is sharp, or has little loss, is the plasmon at 14.89 eV.", "Up to 8 eV, the mean ε₂ of the transitions between bands has a local peak of 9.7 at 5.3 eV. For light polarised along c, the ε₂ of the transitions between bands is already over 1 at 0.3 eV, the lowest energy that is looked at, so no onset is given. A clear window, in which it stays under 1 just above the plasmon, is looked for only where the plasmon lies under 5 eV.", "At 633 nm, depending on the polarisation, it reflects 34% along a, 33% along b and 29% along c, a contrast of 6 points by the unrounded values.", "The absorption of a small sphere of it in water has no strong, clear peak between 0.5 and 5 eV. The sphere's plasmon needs ε₁ near −3.5 and a small ε₂.", "From 1.25 eV to 1.82 eV, ε₁ is negative for one polarisation and positive for another, and that is the widest of several such stretches. But to count as hyperbolic it has to be larger in size than ε₂ in both, and no such range is 0.05 eV wide. Within that stretch it comes nearest at 1.60 eV, where ε is 2.1 + 8.5i along a, 3.6 + 9.3i along b and −3.1 + 7.5i along c."]}, "run_times": {"this_property": ["r²SCAN+rVV10 single point with independent-particle optics (8 atoms, 288 k-points, 83 empty bands, k·p interpolation between the k-points): 36 min on 4 vCPUs (AMD EPYC)."]}}